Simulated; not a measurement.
{"formula": "Mg10FeO11", "space_group": "P-1", "property": "effective masses", "method": {"name": "r²SCAN+U without spin–orbit coupling or phonons, as the bare bands' conductivity masses, averaged over each edge's carriers at 300 K", "program": "The DFT code and BoltzTraP2 26.3.1"}, "notes": ["A carrier's mass is the harmonic mean over directions.", "The distance to the next band is the least at one k-point, among the states within 0.1 eV of the edge.", "A density-of-states mass is that of one band with both spins which would hold as many carriers.", "The moments are held in their order, which a real crystal may have lost at 300 K. Another order, even of nearly the same energy, can halve or double a heavy mass.", "Values are capped at 50 mₑ. A heavier mass is only rough, and the interpolation's noise can make it far too light.", "The calculated cell is nearly 11 copies of a smaller one. That folds the bands, so the next band can be the same one, brought from another wavevector.", "These masses can depend strongly on the U, and with the same U two codes differed by a quarter in one of our tests. Real carriers in such a crystal may hop as small polarons, which are left out.", "The remaining notes are on the crystal's structure and ground state.", "In our tests on oxides, the gap in r²SCAN with a U missed measured ones by 0.5 eV on average, and was about as often too wide as too narrow.", "r²SCAN+U can choose the wrong magnetic order, or give one to a crystal that really has none."], "caution": "Some of these results are doubtful; see the notes after them.", "values": {"electron_mass_mₑ": 11, "electron_masses_by_direction_mₑ": {"at 10° from [10−1]": 6.5, "at 7° from [101]": 11, "at 5° from the normal to the ac plane": 26}, "electron_density_of_states_mass_mₑ": 6.3, "effective_density_of_conduction_states_at_300_K_per_cm3": 4e+20, "distance_to_the_next_conduction_band_of_its_spin_eV": 0.0, "distance_to_the_conduction_bottom_of_the_other_spin_eV": 0.1, "hole_mass_mₑ": 17, "hole_masses_by_direction_mₑ": {"at 9° from b": 8.4, "at 17° from a": 17, "normal to the ab plane": "over 50"}, "hole_density_of_states_mass_mₑ": 9.4, "effective_density_of_valence_states_at_300_K_per_cm3": 7.2e+20, "distance_to_the_next_valence_band_of_its_spin_eV": 1.94, "distance_to_the_valence_top_of_the_other_spin_eV": 0.9}, "structure": {"cell": {"a": 5.175, "b": 6.688, "c": 6.64, "alpha": 107.59, "beta": 104.72, "gamma": 97.42}, "sites": [["Mg", "2i", 0.0914, 0.8166, 0.3627], ["Mg", "2i", 0.1795, 0.6337, 0.7274], ["Mg", "2i", 0.2732, 0.4517, 0.0903], ["Mg", "2i", 0.3663, 0.2734, 0.4557], ["Mg", "2i", 0.4576, 0.0916, 0.8194], ["Fe", "1a", 0, 0, 0], ["O", "1f", 0.5, 0, 0.5], ["O", "2i", 0.0439, 0.9091, 0.6811], ["O", "2i", 0.1398, 0.7204, 0.0474], ["O", "2i", 0.2268, 0.544, 0.4089], ["O", "2i", 0.3167, 0.3613, 0.7717], ["O", "2i", 0.4219, 0.1867, 0.1406]], "relaxed_in": "r²SCAN+U (U = 2.5 eV on Fe)", "starting_structure": "a calculated one from the Alexandria database"}, "ground_state": {"method": "r²SCAN+U", "program": "dft", "energy_above_hull_meV_per_atom": 6, "magnetic_order": "ferromagnetic", "kind_of_order_is_decided_in_this_method": false}, "notes_on_the_results": {"notes": ["Holes: 8.36 mₑ at 9° from b, 17.3 at 17° from a and 830 normal to the ab plane, with a harmonic mean of 16.8. Their density-of-states mass, that of one band with both spins which would hold as many carriers as all their valleys do, is 9.36 mₑ. At the edge's own wavevector, the next band of its spin lies 2.32 eV lower. Among the states within 0.1 eV of the edge, that vertical distance falls to about 1.94 eV. The other spin's edge lies about 0.90 eV lower.", "The remaining notes are on the crystal's structure and ground state.", "The lowest calculated mixture of competing phases rests on the fitted energy of Fe, with which that metal's compounds are usually off by 0.1 eV for each of its atoms, and seldom by over 0.3. Alloys and other metal-rich compounds of Fe are left out in r²SCAN+U, and one of them might lower the mixture.", "The magnetic order is undecided, since the lowest states are too close to rank with confidence."], "on_the_method": {"known_error": "We have no test on magnets or on bands as narrow as its electrons' and holes', whose masses depend strongly on the functional and the U, and whose real carriers often hop as small polarons."}}, "run_times": {"this_property": ["r²SCAN+U single point with band energies, 5 runs (22 atoms, 210 k-points, spin-polarised): from 37 s (bands at 148 k-points) to 65 s (bands at 320 k-points) on 16 vCPUs (AMD EPYC), summing to 4.2 min.", "BoltzTraP2, band interpolation and Boltzmann transport (22 atoms, 5 bands, 550 irreducible k-points): 11 s on 4 vCPUs (AMD EPYC).", "Together these used 68 vCPU-minutes."]}}